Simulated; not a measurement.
{"formula": "Ca2ScWO6", "space_group": "P2_1/c", "property": "effective masses", "method": {"name": "r²SCAN+U without spin–orbit coupling or phonons, as the bare bands' conductivity masses, averaged over each edge's carriers at 300 K", "program": "The DFT code and BoltzTraP2 26.3.1"}, "notes": ["A carrier's mass is the harmonic mean over directions.", "The distance to the next band is the least at one k-point, among the states within 0.1 eV of the edge.", "A density-of-states mass is that of one band with both spins which would hold as many carriers.", "Spin–orbit coupling on its heavy atoms can change the masses markedly.", "The moments are held in their order, which a real crystal may have lost at 300 K. Another order, even of nearly the same energy, can halve or double a heavy mass.", "These masses can depend strongly on the U, and with the same U two codes differed by a quarter in one of our tests. Real carriers in such a crystal may hop as small polarons, which are left out.", "Coordinates of k are in the reciprocal axes of the conventional cell.", "The remaining notes are on the crystal's structure and ground state.", "The gap in r²SCAN+U may be too narrow, but a U on Mo or W can also open a gap in a crystal that is really a metal.", "The magnetic orders were compared without spin–orbit coupling, which is strong on W, and can change which is lowest.", "r²SCAN+U can choose the wrong magnetic order, or give one to a crystal that really has none.", "A U can give moments to a compound with one d electron that really has none, as it does the metal SrVO₃, and VO₂, whose ions really pair."], "caution": "Some of these results are doubtful; see the notes after them.", "structure": {"cell": {"a": 5.461, "b": 5.633, "c": 9.631, "beta": 125.2}, "sites": [["Ca", "4e", 0.2435, 0.0533, 0.752], ["Sc", "2a", 0, 0, 0], ["W", "2d", 0.5, 0, 0.5], ["O", "4e", 0.1674, 0.1874, 0.4554], ["O", "4e", 0.2552, 0.7044, 0.4486], ["O", "4e", 0.3504, 0.0324, 0.2556]], "relaxed_in": "r²SCAN+U (U = 3 eV on W)", "starting_structure": "a calculated one from the Alexandria database"}, "values": {"electron_mass_mₑ": 1.1, "electron_masses_by_direction_mₑ": {"along b": 0.63, "along a": 0.84, "normal to the ab plane": 42}, "electron_density_of_states_mass_mₑ": 1.6, "effective_density_of_conduction_states_at_300_K_per_cm3": 5e+19, "conduction_bottom_at": "Γ", "distance_to_the_next_conduction_band_of_its_spin_eV": 0.0, "distance_to_the_conduction_bottom_of_the_other_spin_eV": 0.35, "hole_mass_mₑ": 3.0, "hole_masses_by_direction_mₑ": {"at 10° from the normal to the ab plane": 2.0, "along b": 2.9, "at 10° from a": 6.8}, "hole_density_of_states_mass_mₑ": 2.1, "effective_density_of_valence_states_at_300_K_per_cm3": 7.7e+19, "valence_top_at": "zone-boundary point k = (0.5, 0, −1)", "distance_to_the_next_valence_band_of_its_spin_eV": 0.09, "distance_to_the_valence_top_of_the_other_spin_eV": 2.65}, "ground_state": {"method": "r²SCAN+U", "program": "dft", "energy_above_hull_meV_per_atom": 18, "magnetic_order": "ferromagnetic", "kind_of_order_is_decided_in_this_method": false}, "notes_on_the_results": {"notes": ["The remaining notes are on the crystal's structure and ground state.", "The lowest calculated mixture of competing phases rests on the fitted energy of W, with which that metal's compounds are usually off by 0.1 eV for each of its atoms, and seldom by over 0.3. Alloys and other metal-rich compounds of W are left out in r²SCAN+U, and one of them might lower the mixture.", "The magnetic order is undecided, since the lowest states are too close to rank with confidence.", "The gap depends on the order: in r²SCAN+U and on the same k-points, another state, with opposed spins and no net moment, has a gap that is 0.32 eV wider."], "on_the_method": {"known_error": "We have no test on magnets or on bands as narrow as its holes', whose masses depend strongly on the functional and the U, and whose real carriers often hop as small polarons."}}, "run_times": {"this_property": ["r²SCAN+U single point with band energies, 5 runs (20 atoms, 160 k-points, spin-polarised): from 26 s (bands at 67 k-points) to 97 s (bands at 292 k-points) on 16 vCPUs (AMD EPYC), summing to 5.5 min.", "BoltzTraP2, band interpolation and Boltzmann transport (20 atoms, 7 bands, 577 irreducible k-points): 8 s on 4 vCPUs (AMD EPYC).", "Together these used 89 vCPU-minutes."]}}